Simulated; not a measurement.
{"formula": "C12H13ClN2O", "space_group": "Pmn2_1", "property": "Bader charges", "method": {"name": "r²SCAN+rVV10, with Bader's analysis of the density", "program": "our DFT code", "known_error": "In our tests on over 100 crystals, our DFT code's and VASP's mean charges of an element differed by 0.01 e in the median, and by about 0.3 e at most, in perchlorates, where our DFT code's match a calculation with all the electrons."}, "notes": ["Sites are numbered by element in the order of the structure's list, and are given only where an element's atoms differ by 0.05 e or more.", "A Bader charge is not an oxidation state: in a salt it's usually smaller, and in an alloy it also counts how the atoms share the space.", "Our own script averages the atoms' charges, and gives any maximum of the density on a bond between two like atoms of a non-metal or metalloid to those atoms.", "The remaining notes are on the crystal's structure and ground state.", "In a crystal of molecules, the gap in r²SCAN+rVV10 was typically 35 to 45% narrower than by G₀W₀ in our tests."], "caution": "The crystal's structure or ground state is in some doubt; see the notes after the results.", "structure": {"cell": {"a": 6.587, "b": 12.255, "c": 7.109}, "sites": [["C", "2a", 0, 0.0066, -0.0552], ["C", "2a", 0, 0.3646, 0.3614], ["C", "2a", 0, 0.4815, 0.3094], ["C", "2a", 0, 0.5666, 0.4368], ["C", "2a", 0, 0.6078, 0.0508], ["C", "2a", 0, 0.6733, 0.3718], ["C", "2a", 0, 0.7684, 0.5], ["C", "2a", 0, 0.8014, 0.1062], ["C", "4b", 0.1826, 0.9546, -0.0146], ["C", "4b", 0.1839, 0.8514, 0.0665], ["H", "2a", 0, 0.088, 0.8845], ["H", "2a", 0, 0.3554, 0.5139], ["H", "2a", 0, 0.4403, 0.0259], ["H", "2a", 0, 0.5511, 0.5866], ["H", "2a", 0, 0.7413, 0.6455], ["H", "4b", 0.1351, 0.8177, 0.4735], ["H", "4b", 0.1333, 0.3247, 0.301], ["H", "4b", 0.1763, 0.1904, 0.6021], ["H", "4b", 0.1748, 0.0055, 0.4531], ["O", "2a", 0, 0.6251, 0.8822], ["N", "2a", 0, 0.5048, 0.1247], ["N", "2a", 0, 0.6921, 0.1838], ["Cl", "2a", 0, 0.3125, 0.8606]], "relaxed_in": "r²SCAN+rVV10", "starting_structure": "a measured one from the Crystallography Open Database"}, "values": {"mean_charges_e": {"C": 0.26, "H": 0.12, "O": -1.24, "N": -1.33, "Cl": -0.78}, "charges_of_unlike_sites_e": {"C1": -0.04, "C2": -0.04, "C3": 0.51, "C4": 0.08, "C5": 1.96, "C6": 0.5, "C7": -0.02, "C8": 0.29, "C9": -0.03, "C10": -0.02, "H1": 0.09, "H2": 0.09, "H3": 0.53, "H4": 0.14, "H5": 0.1, "H6": 0.07, "H7": 0.08, "H8": 0.1, "H9": 0.04, "N1": -1.36, "N2": -1.31}, "mean_basin_volumes_Å3": {"C": 10.2, "H": 6.0, "O": 17.5, "N": 12.5, "Cl": 34.4}}, "ground_state": {"method": "r²SCAN+rVV10", "program": "our DFT code", "energy_above_hull_meV_per_atom": 173, "magnetic_order": "none"}, "notes_on_the_results": {"notes": ["The basins leave out 3% of the cell, where the density is under 0.001 electrons per bohr³.", "The remaining notes are on the crystal's structure and ground state.", "The crystal's relaxation moved far from the starting structure.", "Its volume ends 6% smaller than in the measured structure from which it began. The calculation leaves out thermal and zero-point expansion."]}, "run_times": {"this_property": ["Our DFT code, r²SCAN+rVV10 single point with Bader charges (58 atoms, 72 k-points): 37 s on 16 vCPUs (Intel Xeon)."]}}